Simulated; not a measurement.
{"formula": "Co2NiAl4", "space_group": "R-3m", "property": "optical response and colour of a metal", "method": {"name": "r²SCAN", "program": "dft", "known_error": "In our tests on 21 metals, its reflectance near 633 nm missed the measured one by 4 percentage points in the median, but by 19 to 28 in copper, TiN and AuAl₂, and in an earlier test by 38 in VN."}, "notes": ["The spectrum is that of independent particles, without local fields or spin–orbit coupling. The free electrons' damping isn't calculated, but taken as 0.1 eV. The transitions between bands are smeared by 0.1 eV, and their lifetimes, which would smooth peaks and dips, are left out.", "A reflectance is a flat surface's at normal incidence, and the colour is that of its mirror reflection in daylight. They and ε are means over polarisations. The film is free-standing and has that mean ε, and the sunlight is AM1.5G. The sphere is far smaller than the wavelength, and a value for a range is a mean over photon energy. The dip is the lowest clear local minimum from 390 to 750 nm, and its place is only rough.", "The lowest plasmon is taken as the first energy at which ε₁ rises through zero with an ε₂ under 2, or under 5 if that zero is sharp. The strongest peak of energy loss can lie far higher. Over 8 eV ε₁ often grazes zero, so the plasmon can be many eV wide, and another zero could have counted. Its energy hasn't been tested against measurement.", "The remaining notes are on the crystal's structure and ground state.", "r²SCAN puts the magnetic metals Cr, Fe and Co too low in energy beside many of their compounds, so one that has been made can seem unstable, most of all where that element is among its competing phases."], "values": {"unscreened_plasma_energy_of_free_electrons_eV": 4.31, "least_unscreened_plasma_energy_over_polarisations_eV": 2.36, "polarisation_of_plasmon_and_onset": "across c", "lowest_plasmon_eV": 18.26, "interband_onset_eV": null, "reflectance_percent": {"450 nm": 39, "550 nm": 49, "633 nm": 56, "650 nm": 58}, "permittivity_at_633_nm": {"ε1": -4.9, "ε2": 13}, "dip_in_reflectance": {"wavelength_nm": 400, "reflectance_percent": 31}, "interband_ε2": {"0.5 eV": 30, "0.75 eV": 36, "1 eV": 35, "1.25 eV": 36, "1.5 eV": 27, "2 eV": 13, "3 eV": 7.1, "5 eV": 9.8}, "plasmonic_quality_−ε1/ε2_at_633_nm": 0.38, "colour_CIELAB": {"L*": 76, "a*": 0, "b*": 11, "C*": 11}, "sunlight_absorbed_by_an_opaque_piece_percent": 42, "daylight_through_a_10_nm_film_percent": 35, "width_of_hyperbolic_range_eV": 0.0, "absorption_of_a_small_sphere_in_water_um2_per_um3": {"400 to 700 nm": 23, "700 to 1350 nm": 5.0}, "mean_interband_ε2_from_800_to_2500_nm": 34}, "structure": {"cell": {"a": 4.004, "c": 19.221}, "sites": [["Co", "6c", 0, 0, 0.2567], ["Ni", "3a", 0, 0, 0], ["Al", "6c", 0, 0, 0.1302], ["Al", "6c", 0, 0, 0.3837]], "relaxed_in": "r²SCAN", "starting_structure": "a calculated one from the Alexandria database"}, "ground_state": {"method": "r²SCAN", "program": "dft", "energy_above_hull_meV_per_atom": 78, "magnetic_order": "none"}, "notes_on_the_results": {"notes": ["The free electrons' plasma energy is 4.31 eV (5.0 across c and 2.4 along c). The plasmon is given for light polarised across c, where the crystal conducts best. That polarisation's ε₁ first rises through zero at 2.76 eV, but with an ε₂ of 7.3 that is too damped to count as a plasmon. The lowest zero that is sharp, or has little loss, is the plasmon at 18.26 eV.", "Up to 8 eV, the mean ε₂ of the transitions between bands has local peaks of 39 at 1.1 eV and 16 at 4.6 eV. For light polarised across c, the ε₂ of the transitions between bands is already over 1 at 0.3 eV, the lowest energy that is looked at, so no onset is given. A clear window, in which it stays under 1 just above the plasmon, is looked for only where the plasmon lies under 5 eV.", "At 633 nm, depending on the polarisation, it reflects 54% across c and 60% along c, a contrast of 6 points.", "Between 0.5 and 5 eV, a small sphere of it in water absorbs with its most prominent peak at 2.76 eV, where its cross-section for each volume is 31 μm² per μm³ and ε is 0.00 + 7.3i for the polarisation that absorbs most. By 5 eV that cross-section has risen further, to 50. The sphere's plasmon needs ε₁ near −3.5 and a small ε₂.", "From 0.32 eV to 1.28 eV, ε₁ is negative for one polarisation and positive for another, and that is the widest of several such stretches. But to count as hyperbolic it has to be larger in size than ε₂ in both, and no such range is 0.05 eV wide. Within that stretch it comes nearest at 0.66 eV, where ε is −27 + 34i across c and 29 + 39i along c."]}, "run_times": {"this_property": ["r²SCAN single point with independent-particle optics (7 atoms, 864 k-points, 77 bands, k·p interpolation between the k-points): 47 s on 4 vCPUs (AMD EPYC)."]}}